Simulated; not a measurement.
{"title": "PH₃(g) + Cl* → PH₂* + HCl(g), at a surface In atom on InSb(110)", "sort": "exchange with a surface group", "process": "epitaxy on InSb from the vapour, or its doping, pretreatment or contamination", "equation": "PH₃(g) + Cl* → PH₂* + HCl(g)", "surface": "InSb(110): unreconstructed, and the face of cleavage rather than the usual one of growth. It is clean but for the reacting site. The site is two bonded surface atoms (In and Sb), of which the first bears Cl and the second H. The step takes place at the first of those two atoms. In the equation, * marks a group on the surface.", "molecules": ["phosphine"], "series": [{"series": "exchange with a surface group, as the crystal changes (reaction: PH₃(g) + Cl* → PH₂* + HCl(g); face: (110); cover of the other sites: none; other atom's group: H)", "what_changes": "the crystal", "here": "InSb, at a surface In atom"}, {"series": "exchange with a surface group, as the reaction changes (crystal: InSb; face: (110); cover of the other sites: none; other atom's group: H; at a surface In atom)", "what_changes": "the reaction", "here": "PH₃(g) + Cl* → PH₂* + HCl(g)"}], "method": {"slab": "The slab has 5 atomic layers, and was built at the bulk's r²SCAN+rVV10 lattice constants. Its lowest layer is held, as is the underside's ending of H. The top's reconstruction and cover were chosen, and weren't tested against others. For this record DFT relaxed all but the 24 held atoms of the slab's 74 (In₃₀Sb₃₀H₁₃Cl), in a periodic cell of 13.83 by 13.04 Å at 90° (1.80 nm²) that is 27.5 Å high.", "dft": "Plane-wave PAW DFT in our DFT code, with a cutoff of 510 eV (around which the plane waves fade out), a 2×2 mesh of k-points shifted from Γ by 0.5 and 0.5 of a step, Gaussian smearing of 0.02 eV and a dipole correction. Each gas is one molecule in a box, at the same cutoff. Structures were converged on r²SCAN+rVV10's own forces, to 0.03 eV/Å unless a doubt says otherwise, by our optimiser, in which a learned potential only chooses the next point. Each energy is then a single point with a search for lower electronic states, magnetic ones included. The values in HSE06-D3(BJ), rev-vdW-DF2, RPBE and ωB97M-V are such single points on r²SCAN+rVV10's structures, and not those methods' own minima or saddles. RPBE has no dispersion term, so can put a state that dispersion binds, as it does a large adsorbed molecule, far too high.", "search": "Paths were searched with the potential PET-MAD (PET-MAD-S 1.6, learned from r²SCAN without spin), with D3(BJ) added. From 3 choices of reacting atoms it relaxed 97 poses with the bonds half made, tried to climb from 4 of them to saddles, and drove the bonds from 10 other starts, and found 11 paths, repeats included. A first search, which drew the gas to the group's own site, gave a higher path. This one drew it to the bare atoms beside that site. One of the lowest paths was then tried in DFT. Each saddle has a negative curvature in DFT, and was followed down on both sides. A lower path, or another reaction altogether, may exist. Any barrier between the gas and the path's start wasn't searched for in DFT.", "zero_point_terms": "They are harmonic, from the vibrations of 13 atoms at and around the reacting bonds, with all the others held. Each is for r²SCAN+rVV10's own states, and needn't suit a method whose value is between others.", "warnings": "The optimiser's points go through the program's interface for dynamics, which can warn of a trajectory's energy whenever the search jumps to an unrelated structure. A real change of electronic state at a given structure shows against its single point, and is then listed as a doubt."}, "known_errors": ["This sort of step hasn't been checked against measurements. Where 17 of our saddles' energies from the gas were set against experiments, mostly for small molecules on silicon and metals, r²SCAN+rVV10 was off by 0.38 eV on average (70% of their mean size), and too low in 16. On the same structures the error was 0.30 eV (55%) in rev-vdW-DF2, 0.28 eV (51%) in RPBE.", "In 94 random steps of this kind, a second search with two to four times the tries found a path more than 0.1 eV lower, or one with no barrier, in 6, where barriers averaged 1.0 eV. Six slower ones hadn't ended, and neither search can find a mechanism that wasn't among its routes.", "On our structures, mostly of non-metals, VASP's single points repeated 133 of r²SCAN+rVV10's barriers to 0.008 eV on average (1% of their mean size), and 159 reaction energies to 0.012 eV (1%). A finer k-mesh moved such values by under 0.01 eV on average (under 1%), and by 0.17 eV at most.", "Energies are electronic ones, extrapolated to no smearing, with no zero-point, thermal or entropy terms and no spin–orbit coupling. They hold for this slab and coverage, and the slab's size wasn't varied for this case."], "doubts": ["Some of these results are doubtful; see the notes after them."], "reacting_bonds": {"site_and_mechanism": "the molecule's H atom bonds to the surface group's Cl atom, and the rest of the molecule stays on the surface", "bonds_to_form": ["H76–Cl74"], "bonds_to_break": ["P75–H76"], "pairs_that_the_search_drew_together": ["P75–In9"], "bonds_free_to_break_or_stay": ["In8–Cl74"]}, "outcome": "One saddle was found on the path. The path's largest rise is from the adsorbed complex to the products apart.", "values": [{"quantity": "barrier", "definition": "The energy of the saddle less that of the adsorbed complex. The path itself starts 0.04 eV above the latter, and no barrier between those two was calculated.", "eV": {"r²SCAN+rVV10": 1.29, "HSE06-D3(BJ)": 1.28, "rev-vdW-DF2": 1.15, "RPBE": 1.16, "ωB97M-V": 1.36}, "agreement": "The slab's 4 methods with dispersion span 0.21 eV, or 16% of r²SCAN+rVV10's value.", "zero_point_term_to_add_eV": {"r²SCAN+rVV10": -0.08}}, {"quantity": "saddle's energy from the gas", "definition": "The energy of the saddle less that of the reactants apart. It's negative where the saddle lies below the gas's level.", "eV": {"r²SCAN+rVV10": 0.45, "HSE06-D3(BJ)": 0.3, "rev-vdW-DF2": 0.47, "RPBE": 0.92, "ωB97M-V": 0.49}, "agreement": "The slab's 4 methods with dispersion agree on the sign, and span 0.19 eV, or 42% of r²SCAN+rVV10's value. RPBE, without dispersion, has the same sign as r²SCAN+rVV10.", "zero_point_term_to_add_eV": {"r²SCAN+rVV10": -0.01}}, {"quantity": "reverse barrier", "definition": "The energy of the saddle less that of the path's end.", "eV": {"r²SCAN+rVV10": 0.04, "HSE06-D3(BJ)": 0.0, "rev-vdW-DF2": 0.04, "RPBE": 0.03, "ωB97M-V": -0.07}, "agreement": "The slab's 4 methods with dispersion disagree on the sign, and span 0.11 eV.", "zero_point_term_to_add_eV": {"r²SCAN+rVV10": 0.01}}, {"quantity": "largest rise", "definition": "Each method's own largest rise from one state to a later one, between the reactants and the products, among the states that it calculated. In r²SCAN+rVV10 it's from the adsorbed complex to the products apart.", "eV": {"r²SCAN+rVV10": 1.83, "HSE06-D3(BJ)": 1.88, "rev-vdW-DF2": 1.59, "RPBE": 1.21, "ωB97M-V": 1.9}, "agreement": "The slab's 4 methods with dispersion span 0.31 eV, or 17% of r²SCAN+rVV10's value.", "zero_point_term_to_add_eV": {"r²SCAN+rVV10": -0.1}}, {"quantity": "adsorption energy", "definition": "The energy of the adsorbed complex less that of the reactants apart. It's negative where the gas binds, before it reacts. Only places near the reacting sites were searched.", "eV": {"r²SCAN+rVV10": -0.84, "HSE06-D3(BJ)": -0.98, "rev-vdW-DF2": -0.68, "RPBE": -0.24, "ωB97M-V": -0.86}, "agreement": "The slab's 4 methods with dispersion agree on the sign, and span 0.30 eV, or 36% of r²SCAN+rVV10's value. RPBE, without dispersion, has the same sign as r²SCAN+rVV10.", "zero_point_term_to_add_eV": {"r²SCAN+rVV10": 0.07}}, {"quantity": "reaction energy", "definition": "The energy of the products apart less that of the reactants apart. It's negative where the step releases energy. The surface after was relaxed from this path's end, and may not be in its lowest form.", "eV": {"r²SCAN+rVV10": 0.99, "HSE06-D3(BJ)": 0.89, "rev-vdW-DF2": 0.91, "RPBE": 0.97, "ωB97M-V": 1.04}, "agreement": "The slab's 4 methods with dispersion agree on the sign, and span 0.15 eV, or 15% of r²SCAN+rVV10's value. RPBE, without dispersion, has the same sign as r²SCAN+rVV10.", "zero_point_term_to_add_eV": {"r²SCAN+rVV10": -0.03}}, {"quantity": "reaction energy to the lowest product found", "definition": "The same equation's energy, to the lowest product of a separate search over sites and conformers, which a learned potential proposed and DFT relaxed. This case's series take this value. In it In7 is bonded to P75, Sb6, Sb19 and Sb4; In8 is bonded to Sb5, Sb20 and Sb4; P75 is bonded to H77, H78 and In7.", "eV": {"r²SCAN+rVV10": 0.77, "HSE06-D3(BJ)": 0.65, "rev-vdW-DF2": 0.72, "RPBE": 0.76, "ωB97M-V": 0.76}, "agreement": "The slab's 4 methods with dispersion agree on the sign, and span 0.12 eV, or 16% of r²SCAN+rVV10's value. RPBE, without dispersion, has the same sign as r²SCAN+rVV10."}, {"quantity": "reaction energy before anything leaves", "definition": "The energy of the path's end less that of the reactants apart.", "eV": {"r²SCAN+rVV10": 0.42, "HSE06-D3(BJ)": 0.3, "rev-vdW-DF2": 0.42, "RPBE": 0.89, "ωB97M-V": 0.57}, "agreement": "The slab's 4 methods with dispersion agree on the sign, and span 0.27 eV, or 64% of r²SCAN+rVV10's value. RPBE, without dispersion, has the same sign as r²SCAN+rVV10.", "zero_point_term_to_add_eV": {"r²SCAN+rVV10": -0.02}}, {"quantity": "desorption energy of what leaves", "definition": "The energy of the products apart less that of the path's end. It includes the surface's relaxation afterwards, and no barrier to it was searched for.", "eV": {"r²SCAN+rVV10": 0.58, "HSE06-D3(BJ)": 0.59, "rev-vdW-DF2": 0.48, "RPBE": 0.08, "ωB97M-V": 0.47}, "agreement": "The slab's 4 methods with dispersion agree on the sign, and span 0.12 eV, or 21% of r²SCAN+rVV10's value. RPBE, without dispersion, has the same sign as r²SCAN+rVV10.", "zero_point_term_to_add_eV": {"r²SCAN+rVV10": -0.01}}], "rate_constants": {"about": "log₁₀ of rates in s⁻¹ over one saddle at one site, by harmonic transition-state theory. Each takes its method's energies, and r²SCAN+rVV10's quantum vibrations of the atoms that the zero-point terms cover, with those under 50 cm⁻¹ raised to that. The spread is that of the methods with dispersion. It isn't the whole error, since tunnelling, other paths, anharmonic motion and the other atoms' entropy are left out. None is given where a barrier is too low for the theory, or from a molecule that the method binds by under 3kT. They haven't been checked against measurements, and aren't rates of growth or etching.", "tables": [{"of": "From the gas over the saddle. It's for a free site and an ideal gas at 1 Torr, and holds while adsorbed molecules mostly desorb again. None is given where they would mostly fill the site. The products lie above this saddle, so the whole step can be far slower.", "rates": [{"celsius": 300, "log10_per_second": {"r²SCAN+rVV10": -1.1, "HSE06-D3(BJ)": 0.3, "rev-vdW-DF2": -1.2, "RPBE": -5.2, "ωB97M-V": -1.4}, "spread_in_decades": 1.7}, {"celsius": 400, "log10_per_second": {"r²SCAN+rVV10": -0.4, "HSE06-D3(BJ)": 0.8, "rev-vdW-DF2": -0.5, "RPBE": -3.9, "ωB97M-V": -0.7}, "spread_in_decades": 1.5}, {"celsius": 500, "log10_per_second": {"r²SCAN+rVV10": 0.1, "HSE06-D3(BJ)": 1.1, "rev-vdW-DF2": 0.1, "RPBE": -2.9, "ωB97M-V": -0.1}, "spread_in_decades": 1.2}]}, {"of": "From the adsorbed complex over the saddle. The molecule can desorb instead, so this doesn't rank gases by how readily they react. The products lie above this saddle, so the whole step can be far slower.", "rates": [{"celsius": 300, "log10_per_second": {"r²SCAN+rVV10": 2.3, "HSE06-D3(BJ)": 2.4, "rev-vdW-DF2": 3.6, "RPBE": 3.5, "ωB97M-V": 1.7}, "spread_in_decades": 1.9}, {"celsius": 400, "log10_per_second": {"r²SCAN+rVV10": 4.0, "HSE06-D3(BJ)": 4.0, "rev-vdW-DF2": 5.0, "RPBE": 4.9, "ωB97M-V": 3.4}, "spread_in_decades": 1.6}, {"celsius": 500, "log10_per_second": {"r²SCAN+rVV10": 5.2, "HSE06-D3(BJ)": 5.2, "rev-vdW-DF2": 6.1, "RPBE": null, "ωB97M-V": 4.7}, "spread_in_decades": 1.4}]}]}, "states": {"about": "All of these are r²SCAN+rVV10's, unless a key names another method. An atom's number is its place in the cell, and a bonded neighbour is any atom within about 1.3 times the sum of the covalent radii, which at a saddle can be a mere contact. Energies count from the surface before the step, with any arriving gas far away. An imaginary wavenumber is from DFT's curvature along a direction that the optimiser's model gave, so its size is a lower limit. Stiff vibrations are the harmonic ones above 1300 cm⁻¹, of the atoms around the reacting bonds alone. A slab's gap and edges are those of the whole thin slab at its k-points, surface states and underside included, so they aren't the material's own. Those points omit Γ, so they can overstate even the slab's gap, and serve only to compare states. Where a molecule has no bound empty level, its LUMO is a state of its box. The dipole is the whole cell's, and is positive where its positive end is on top.", "in_order": [{"state": "the surface before the step", "is": "a minimum", "lengths_Å": {"In8–Cl74": 2.4}, "stiff_vibrations_per_cm": [1938], "bonded_neighbours_Å": {"In8": "Cl74 2.40, Sb5 2.80, Sb20 2.81, Sb4 2.93", "In9": "Sb5 2.80, Sb21 2.80, Sb6 2.81", "Cl74": "In8 2.40"}, "bader_charges_e": {"In8": 0.81, "In9": 0.48, "Cl74": -0.66}, "gap_eV": {"r²SCAN+rVV10": 1.5, "HSE06-D3(BJ)": 1.82}, "band_edges_from_the_vacuum_eV": {"r²SCAN+rVV10": {"highest_filled": -5.3, "lowest_empty": -3.79}, "HSE06-D3(BJ)": {"highest_filled": -5.43, "lowest_empty": -3.61}}, "dipole_e_Å": -0.01}, {"state": "the arriving gas", "is": "a molecule of PH₃", "lengths_Å": {"P75–H76": 1.42}, "stiff_vibrations_per_cm": [2395, 2403, 2405], "bonded_neighbours_Å": {"P75": "H76 1.42, H77 1.42, H78 1.42", "H76": "P75 1.42"}, "bader_charges_e": {"P75": 1.52, "H76": -0.51}, "homo_lumo_gap_eV": {"r²SCAN+rVV10": 6.77, "HSE06-D3(BJ)": 6.92}}, {"state": "the adsorbed complex", "is": "a minimum off the path, the lowest that was found with the gas whole, which may lie at another site", "energy_eV": -0.84, "lengths_Å": {"P75–H76": 1.41, "P75–In7": 2.73, "H76–Cl74": 2.71}, "stiff_vibrations_per_cm": [1932, 2405, 2439, 2453], "bonded_neighbours_Å": {"In7": "P75 2.73, Sb19 2.79, Sb6 2.79, Sb4 2.85", "Cl74": "In8 2.43", "P75": "H77 1.41, H78 1.41, H76 1.41, In7 2.73", "H76": "P75 1.41"}, "bader_charges_e": {"In7": 0.56, "Cl74": -0.67, "P75": 1.56, "H76": -0.45, "sum over the atoms from the gas": 0.13}, "gap_eV": {"r²SCAN+rVV10": 1.53, "HSE06-D3(BJ)": 1.85}, "dipole_e_Å": 0.35, "other_bonds_since_the_reactants": "In7–P75 formed"}, {"state": "the path's start", "is": "a minimum", "energy_eV": -0.8, "lengths_Å": {"H76–Cl74": 2.69, "P75–H76": 1.41, "P75–In9": 2.74, "In8–Cl74": 2.42}}, {"state": "the saddle", "is": "a saddle", "energy_eV": 0.45, "lengths_Å": {"H76–Cl74": 1.32, "P75–H76": 2.98, "P75–In9": 2.55, "In8–Cl74": 2.91}, "angles_deg": {"P75–H76–Cl74": 123, "In8–Cl74–H76": 99}, "imaginary_wavenumber_per_cm": 234, "stiff_vibrations_per_cm": [1939, 2360, 2373, 2467], "bonded_neighbours_Å": {"In8": "Sb5 2.75, Sb20 2.79, Sb4 2.89, Cl74 2.91", "In9": "P75 2.55, Sb21 2.86, Sb5 2.87, Sb6 2.87", "Cl74": "H76 1.32, In8 2.91", "P75": "H77 1.42, H78 1.42, In9 2.55", "H76": "Cl74 1.32"}, "bader_charges_e": {"In8": 0.59, "In9": 0.59, "Cl74": -0.37, "P75": 0.67, "H76": 0.34}, "gap_eV": {"r²SCAN+rVV10": 1.51, "HSE06-D3(BJ)": 1.83}, "dipole_e_Å": 0.21}, {"state": "the path's end", "is": "a minimum", "energy_eV": 0.42, "lengths_Å": {"H76–Cl74": 1.38, "P75–H76": 3.45, "P75–In9": 2.56, "In8–Cl74": 2.84}, "stiff_vibrations_per_cm": [1691, 1939, 2360, 2374], "bonded_neighbours_Å": {"In8": "Sb5 2.75, Sb20 2.79, Sb4 2.91, Cl74 2.84", "In9": "P75 2.56, Sb21 2.87, Sb5 2.87, Sb6 2.87", "Cl74": "H76 1.38, In8 2.84", "P75": "H77 1.42, H78 1.42, In9 2.56", "H76": "Cl74 1.38"}, "bader_charges_e": {"In8": 0.61, "In9": 0.59, "Cl74": -0.42, "P75": 0.69, "H76": 0.29}, "gap_eV": {"r²SCAN+rVV10": 1.5, "HSE06-D3(BJ)": 1.82}, "dipole_e_Å": 0.16}, {"state": "the surface after the step", "is": "a minimum", "lengths_Å": {"P75–In9": 2.56}, "stiff_vibrations_per_cm": [1942, 2355, 2371], "bonded_neighbours_Å": {"In8": "Sb5 2.74, Sb20 2.78, Sb4 2.87", "In9": "P75 2.56, Sb21 2.86, Sb6 2.87, Sb5 2.88", "P75": "H77 1.42, H78 1.42, In9 2.56"}, "bader_charges_e": {"In8": 0.49, "In9": 0.59, "P75": 0.69}, "gap_eV": {"r²SCAN+rVV10": 1.46, "HSE06-D3(BJ)": 1.78}, "band_edges_from_the_vacuum_eV": {"r²SCAN+rVV10": {"highest_filled": -5.08, "lowest_empty": -3.63}, "HSE06-D3(BJ)": {"highest_filled": -5.22, "lowest_empty": -3.44}}, "dipole_e_Å": 0.18}, {"state": "the leaving gas", "is": "a molecule of HCl", "lengths_Å": {"H76–Cl74": 1.28}, "stiff_vibrations_per_cm": [2970], "bonded_neighbours_Å": {"Cl74": "H76 1.28", "H76": "Cl74 1.28"}, "bader_charges_e": {"Cl74": -0.29, "H76": 0.29}, "homo_lumo_gap_eV": {"r²SCAN+rVV10": 7.77, "HSE06-D3(BJ)": 8.29}}]}, "structures": {"about": "Positions in Å of the reacting groups and the atoms that hold them, with the vacuum along +z. The slab is periodic in its plane, so two bonded atoms may be printed a cell apart. The minima and saddles are r²SCAN+rVV10's.", "the path's start": "Sb4 2.36 4.96 16.44; Sb5 6.95 4.47 16.97; Sb6 11.47 4.53 16.99; In8 4.93 6.36 16.54; In9 9.18 6.09 16.35; Sb20 4.64 8.03 14.30; Sb21 9.20 8.03 14.32; Cl74 4.79 7.88 18.42; P75 8.80 7.69 18.54; H76 7.45 8.09 18.72; H77 9.46 8.91 18.79; H78 9.02 7.05 19.77", "the saddle": "Sb4 2.32 5.00 16.43; Sb5 6.99 4.44 16.99; Sb6 11.42 4.50 17.02; In8 4.97 6.15 16.24; In9 9.18 6.27 16.71; Sb20 4.65 8.09 14.26; Sb21 9.21 7.95 14.39; Cl74 4.96 8.03 18.47; P75 8.82 7.92 18.63; H76 6.00 8.76 18.13; H77 10.09 8.54 18.52; H78 9.25 7.01 19.63", "the path's end": "Sb4 2.37 5.04 16.45; Sb5 7.02 4.50 17.01; Sb6 11.45 4.51 17.01; In8 5.02 6.23 16.28; In9 9.22 6.31 16.73; Sb20 4.65 8.10 14.24; Sb21 9.21 7.94 14.38; Cl74 5.28 8.13 18.38; P75 9.16 8.06 18.59; H76 5.98 9.17 17.81; H77 10.54 7.92 18.91; H78 8.75 7.12 19.58"}, "notes_on_the_results": {"doubts": ["At the saddle none of the step's own bonds is clearly forming or breaking: each is either well beyond a bond's length or little changed by the unstable mode, in which H76 moves most. So it's either a very loose saddle or that of another motion on the way, such as a group's turning. Values that rest on it are this path's, and a better path may lie lower.", "In the adsorbed complex, from which the barrier counts, the gas is bonded to In7 and not to the reacting site. It binds there by 0.84 eV in r²SCAN+rVV10, so much of that value may be its release, and not the reaction's own barrier.", "In its lowest product the fragment is on a neighbouring In atom, and the group's own site is bare, so the reaction energy includes any difference between those sites."]}, "run_times": ["relaxations with the learned potential PET-MAD and D3(BJ) (74 atoms): 26 s on 8 vCPUs (AMD EPYC).", "search for the step's paths with the learned potential PET-MAD and D3(BJ), 2 runs (78 atoms): 724 to 1,714 s each on 16 vCPUs (AMD EPYC, Intel Xeon).", "r²SCAN+rVV10 relaxation in our DFT code, with the learned potential PET-MAD choosing the steps, 13 runs (74 to 78 atoms): 77 to 467 s each on 16 vCPUs (AMD EPYC, Intel Xeon).", "r²SCAN+rVV10 single point in our DFT code, with a search for lower electronic states, 19 runs (74 to 78 atoms): 123 to 638 s each on 16 vCPUs (AMD EPYC, Intel Xeon).", "r²SCAN+rVV10 relaxation of a molecule in our DFT code, with the learned potential PET-MAD choosing the steps, 4 runs (2 to 4 atoms): 12 to 29 s each on 8 vCPUs (AMD EPYC, Intel Xeon).", "r²SCAN+rVV10 single point of a molecule in our DFT code, with a search for lower electronic states, 3 runs (2 to 4 atoms): 16 to 28 s each on 8 vCPUs (AMD EPYC, Intel Xeon).", "r²SCAN+rVV10 search for saddles and their ends in our DFT code, with the learned potential PET-MAD choosing the steps, 2 runs (78 atoms): 1,076 to 2,232 s each on 16 vCPUs (AMD EPYC, Intel Xeon).", "rev-vdW-DF2 single point of a molecule in our DFT code, with a search for lower electronic states, 3 runs (2 to 4 atoms): 9 to 29 s each on 8 vCPUs (AMD EPYC, Intel Xeon).", "RPBE single point of a molecule in our DFT code, with a search for lower electronic states, 3 runs (2 to 4 atoms): 6 to 19 s each on 8 vCPUs (AMD EPYC, Intel Xeon).", "HSE06-D3(BJ) single point of a molecule in our DFT code, with a search for lower electronic states, 3 runs (2 to 4 atoms): 10 to 33 s each on 8 vCPUs (AMD EPYC, Intel Xeon).", "ωB97M-V single point of a molecule in our DFT code, with a search for lower electronic states, 3 runs (2 to 4 atoms): 27 to 57 s each on 8 vCPUs (AMD EPYC, Intel Xeon).", "rev-vdW-DF2 single point in our DFT code, with a search for lower electronic states, 2 runs (74 to 76 atoms): 102 to 270 s each on 16 vCPUs (AMD EPYC, Intel Xeon).", "RPBE single point in our DFT code, with a search for lower electronic states, 2 runs (74 to 76 atoms): 141 to 200 s each on 16 vCPUs (Intel Xeon).", "HSE06-D3(BJ) single point in our DFT code, with a search for lower electronic states, 2 runs (74 to 76 atoms): 27 to 28 s each on one H100.", "ωB97M-V single point in our DFT code, with a search for lower electronic states, 2 runs (74 to 76 atoms): 89 to 100 s each on one H100.", "rev-vdW-DF2 single points on 4 structures in our DFT code, with a search for lower electronic states, 2 runs (78 atoms): 362 to 511 s each on 16 vCPUs (AMD EPYC, Intel Xeon).", "RPBE single points on 4 structures in our DFT code, with a search for lower electronic states, 2 runs (78 atoms): 296 to 319 s each on 16 vCPUs (AMD EPYC).", "HSE06-D3(BJ) single points on 4 structures in our DFT code, with a search for lower electronic states, 2 runs (78 atoms): 127 to 134 s each on one H100.", "ωB97M-V single points on 4 structures in our DFT code, with a search for lower electronic states, 2 runs (78 atoms): 399 to 413 s each on one H100.", "r²SCAN+rVV10 force constants by finite differences in our DFT code, 10 runs (74 to 78 atoms): 907 to 2,765 s each on 16 vCPUs (AMD EPYC, Intel Xeon).", "r²SCAN+rVV10 force constants by finite differences in our DFT code, 3 runs (2 to 4 atoms): 23 to 47 s each on 8 vCPUs (AMD EPYC, Intel Xeon).", "search for the lowest product with the learned potential PET-MAD and D3(BJ) (78 atoms): 153 s on 16 vCPUs (AMD EPYC)."]}